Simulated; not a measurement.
{"formula": "HgGa2Te4", "space_group": "I-4", "property": "spin–orbit splittings at the band edges", "method": {"name": "r²SCAN with spin–orbit coupling", "program": "dft", "known_error": "In our tests on 11 semiconductors with no atom heavier than tellurium, r²SCAN's split-off energies were typically 5% under the measured ones (in Carrier and Wei, arXiv:cond-mat/0403409), while its gaps are usually too narrow, and its spin splittings have had only one test against measurement (Sakano et al., arXiv:1205.3005)."}, "notes": ["The bands, and so the gap, were made self-consistent with spin–orbit coupling, with no atom moved.", "The remaining notes are on the crystal's structure and ground state.", "Without spin–orbit coupling, a narrow gap in r²SCAN+rVV10 of a compound of Sb, Te, Hg or Tl can be too wide as well as too narrow.", "With spin–orbit coupling a gap in r²SCAN+rVV10 is usually too narrow, so it needn't be nearer the real one than the gap without."], "structure": {"cell": {"a": 6.147, "c": 11.787}, "sites": [["Hg", "2a", 0, 0, 0], ["Ga", "2b", 0, 0, 0.5], ["Ga", "2c", 0, 0.5, 0.25], ["Te", "8g", 0.2223, 0.2491, 0.6392]], "relaxed_in": "r²SCAN+rVV10", "starting_structure": "a calculated one from the Materials Project"}, "values": {"r²SCAN_gap_without_the_coupling_eV": 1.17, "r²SCAN_gap_with_the_coupling_eV": 0.9, "valence_top_at": "Γ", "conduction_bottom_at": "Γ", "valence_split_off_energy_eV": 0.84, "valence_spin_splitting_meV": 0, "valence_spin_splitting_coefficient_α_eV_Å": "under 0.05", "conduction_spin_splitting_meV": 0, "conduction_spin_splitting_coefficient_α_eV_Å": 0.19}, "ground_state": {"method": "r²SCAN+rVV10", "program": "dft", "energy_above_hull_meV_per_atom": 0, "magnetic_order": "none"}, "notes_on_the_results": {"notes": ["Without the coupling, the valence edge at Γ has three levels within 232 meV. With it, the second pair of levels there lies 157 meV lower than the first, and the third 940 meV lower. That fits one threefold level which the crystal field has split, with a split-off energy of 839 meV, though the levels' orbitals weren't examined.", "Without the coupling, the conduction edge isn't a threefold level that lies clear of the other bands, so it gets no split-off energy.", "Spins at the valence edge: the band's two branches lie within 1 meV of each other. Near Γ they have no splitting that is linear in k, or one with a coefficient under 0.05 eV Å. The fit gives about 0.026, which is too small to be resolved here.", "Spins at the conduction edge: the band's two branches lie within 1 meV of each other. Near Γ they part by 2αk, with a linear coefficient α of 0.19 eV Å across [0 0 1] and next to nothing along it. The spins turn the opposite way to k as k goes round the point, in Dresselhaus's pattern. Their component along any one axis makes up at most 50% of their squared length, with each direction of k weighted by its splitting squared. Rashba's pattern makes up 0% of the spins' squared length, with the same weights."]}, "run_times": {"this_property": ["r²SCAN single point, 2 runs (7 atoms): 12 s (4×4×4 k-mesh) and 20 s (200 k-points) on 4 vCPUs (AMD EPYC).", "r²SCAN single point with band energies, 2 runs (7 atoms, 4×4×4 k-mesh): 15 s (bands at 24 k-points) and 21 s (bands at 62 k-points) on 4 vCPUs (AMD EPYC).", "r²SCAN+SOC single point with band energies (7 atoms, 4×4×4 k-mesh, with a search for the band edges over many further k-points): 29 s on 16 vCPUs (AMD EPYC).", "Together these used 12 vCPU-minutes."]}}